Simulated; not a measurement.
{"molecule": "MnCp(CO)2(N2)", "what": "The cross section and rate for the ionisation of dicarbonyl(cyclopentadienyl)(dinitrogen)manganese by electrons, with its polarisability, in the gas", "formula": "C7H5MnN2O2", "ligands": {"Cp": "cyclopentadienyl", "CO": "carbonyl", "N2": "dinitrogen"}, "about": "Each species is calculated as one molecule in vacuum, in its lowest form found. Molecules are chosen to fill series, and some have never been made.", "series": ["The ions of MnCp(CO)2L (L neutral), in the gas"], "method": {"structure": "The lowest form found of the neutral, a singlet, from starts that the learned potential OrbMol-v2 proposed. It was relaxed in ωB97X-D3(BJ), in PySCF.", "cross_section": "The binary-encounter-Bethe (BEB) model of Kim and Rudd (Phys. Rev. A 50, 3954), a formula with no fitted constant, on the binding and kinetic energies of Hartree–Fock orbitals from PySCF 2.15.1. Those are in def2-TZVP. The level with the largest share (61%) of the orbital that ωB97X-D3(BJ)'s ion lacks is moved to ωB97M-V's vertical ionisation energy, as is any that lies above that, and the others keep Hartree–Fock's energies, which are often too deep. The rates depend strongly on those levels, so they're rougher than the peak. It's the total over all the ions that a collision gives, but leaves out excitation followed by autoionisation. Orbitals of like energies are listed together. Atoms beyond Ne have that basis uncontracted, and SBKJC core potentials, after Huo and Kim (Chem. Phys. Lett. 319, 576). Ionisation from those cores is left out.", "on_G₀W₀'s_levels": "The same sum, on ωB97X-D3(BJ)'s orbitals in that basis, with their binding energies from PySCF's G₀W₀ (density-fitted, by analytic continuation), and with no level moved. Each estimates a band of the photoelectron spectrum, without spin–orbit coupling, though beyond about 20 eV a real band often breaks up into satellites. Levels that DFT puts deeper than 40 eV only keep DFT's energies, and are marked so. A level's make-up is Löwdin's, in the free atoms' orbitals.", "dipole_and_polarisability": "ωB97M-V without its VV10 term, in PySCF, with all electrons in x2c-TZVPPall and diffuse functions. The polarisability is the electronic part alone, from the dipole in small static fields."}, "checks_against_measurements": ["On 1 measured peak cross section of a transition metal's compound, BEB on Hartree–Fock's levels is off by 0.30 Å² (2.0%), but that is too few to judge. BEB on G₀W₀'s levels is off by 9.7%.", "The rates, and the cross sections away from the peak, aren't checked.", "On 23 measured first photoelectron bands of transition metals' compounds (mostly closed shells), G₀W₀ is off by a mean of 0.25 eV (2.6%) and at most 0.7 eV, which passes the limit of 5% that was set beforehand. Their deeper levels aren't checked.", "On 16 measured polarisabilities (of hydrides, halides, three metallocenes and OsO4), ωB97M-V is off by a mean of 0.31 Å³ (3.6%), which passes the limit of 6% that was set beforehand, as do its trends. It had no case like this one, so this counts as unchecked."], "vertical_ionisation_energy_eV": {"ωB97M-V": 7.3, "PBE0-D3(BJ)": 7.41, "r²SCAN-D4": 7.63, "B2GP-PLYP-D3(BJ)": 8.17}, "Hartree–Fock_orbitals_[binding_eV,kinetic_eV,electrons]": [[8.9, 64.0, 2], [9.0, 52.4, 2], [10.2, 87.7, 2], [10.7, 113.6, 2, "moved to the ionisation energy"], [11.1, 134.9, 2], [14.4, 36.8, 6], [15.3, 35.4, 4], [16.2, 56.9, 2], [17.0, 53.1, 8], [17.8, 47.5, 6], [18.8, 54.4, 2], [19.5, 28.7, 2], [20.3, 36.4, 4], [21.6, 68.5, 4], [23.3, 59.2, 2], [26.4, 41.4, 4], [32.1, 38.6, 2], [40.5, 77.2, 4], [40.8, 69.4, 2], [66.8, 93.0, 6], [104.5, 50.9, 2], [306.8, 436.0, 14], [427.5, 602.0, 4], [561.6, 794.4, 4]], "BEB_cross_section_Å²": {"8 eV": 0.0717, "10 eV": 0.526, "12 eV": 1.34, "15 eV": 2.6, "20 eV": 5.9, "30 eV": 12.4, "50 eV": 18.8, "70 eV": 20.9, "100 eV": 21.2, "200 eV": 18.0, "500 eV": 11.2, "1000 eV": 6.97}, "its_peak": {"eV": 90, "Å²": 21.3}, "BEB_rate_coefficient_for_Maxwellian_electrons_m³_per_s": {"kT = 2 eV": {"value": 7e-16, "with_the_methods'_highest_and_lowest_ionisation_energies": [5.7e-16, 7e-16]}, "kT = 3 eV": {"value": 4.3e-15, "with_the_methods'_highest_and_lowest_ionisation_energies": [3.9e-15, 4.3e-15]}, "kT = 5 eV": {"value": 2.5e-14, "with_the_methods'_highest_and_lowest_ionisation_energies": [2.3e-14, 2.5e-14]}, "kT = 10 eV": {"value": 1.3e-13, "with_the_methods'_highest_and_lowest_ionisation_energies": [1.2e-13, 1.3e-13]}}, "on_G₀W₀'s_levels": {"G₀W₀_levels_[binding_eV,kinetic_eV,electrons,make-up]": [[7.4, 110.7, 2, "63% Mn 3d, 21% C 2p"], [7.7, 109.3, 2, "62% Mn 3d, 21% C 2p"], [7.9, 128.6, 2, "75% Mn 3d"], [9.7, 54.6, 4, "72% C 2p, 22% Mn 3d"], [13.1, 40.0, 2, "73% C 2p"], [13.5, 37.4, 4, "78% C 2p"], [13.8, 47.2, 2, "51% C 2p"], [14.3, 36.3, 2, "68% C 2p, 25% H 1s"], [14.3, 53.5, 2, "39% C 2p"], [15.0, 55.5, 6, "55% O 2p, 25% C 2p"], [15.4, 52.5, 4, "44% O 2p, 30% C 2p"], [15.8, 51.8, 2, "26% N 2p, 22% C 2p"], [16.3, 47.1, 4, "84% N 2p"], [18.0, 29.4, 2, "52% C 2p, 27% H 1s"], [18.2, 67.2, 2, "48% O 2p"], [18.3, 48.0, 2, "33% C 2p, 22% C 2s"], [18.5, 41.1, 2, "43% C 2p, 25% C 2s"], [18.5, 54.3, 2, "24% C 2p, 24% C 2s"], [19.7, 58.7, 2, "39% N 2s, 38% N 2p"], [23.0, 42.6, 4, "55% C 2s, 30% C 2p"], [27.4, 39.4, 2, "62% C 2s, 25% C 2p"], [34.0, 78.3, 4, "57% O 2s"], [34.3, 70.6, 2, "68% N 2s, 28% N 2p"], [57.9, 92.8, 6, "98% Mn 3p", "DFT's"], [90.5, 50.7, 2, "95% Mn 3s", "DFT's"], [280.9, 435.4, 14, "99% C 1s", "DFT's"], [395.2, 601.2, 4, "100% N 1s", "DFT's"], [524.6, 793.7, 4, "100% O 1s", "DFT's"]], "BEB_cross_section_Å²": {"8 eV": 0.0924, "10 eV": 0.729, "12 eV": 1.69, "15 eV": 3.36, "20 eV": 7.96, "30 eV": 15.5, "50 eV": 22.5, "70 eV": 24.5, "100 eV": 24.7, "200 eV": 20.7, "500 eV": 12.8, "1000 eV": 7.92}, "its_peak": {"eV": 86, "Å²": 24.9}, "BEB_rate_coefficient_for_Maxwellian_electrons_m³_per_s": {"kT = 2 eV": 9.3e-16, "kT = 3 eV": 5.7e-15, "kT = 5 eV": 3.2e-14, "kT = 10 eV": 1.6e-13}, "agreement": "Its first level, at 7.43 eV, is 2% above ωB97M-V's vertical ionisation energy. Its peak is 17% above that on Hartree–Fock's levels, and its rate at kT = 3 eV is 32% above theirs."}, "in_ωB97M-V": {"dipole_moment_D": 2.35, "mean_polarisability_Å³": 18.2}, "atoms_in_ωB97X-D3(BJ)_Å": "Mn 0.000 0.000 0.000; C 0.673 1.720 -1.089; C 1.783 1.129 -0.429; C 1.543 1.129 0.970; C 0.266 1.745 1.184; C -0.267 2.107 -0.078; H 0.568 1.875 -2.162; H 2.658 0.703 -0.921; H 2.217 0.756 1.741; H -0.212 1.911 2.149; H -1.225 2.598 -0.248; C -0.568 -0.899 1.455; O -0.928 -1.404 2.421; C -1.555 -0.229 -0.882; O -2.558 -0.297 -1.437; N 0.821 -1.515 -0.781; N 1.334 -2.369 -1.242", "run_times": ["ωB97X-D3(BJ) relaxations of a neutral species, with its vibrations, and its single points in four functionals and with spin–orbit coupling, and its ions at that structure, its Hartree–Fock orbitals and its dipole in small fields, in PySCF (17 atoms): 1,112 s on 16 vCPUs (AMD EPYC).", "ωB97X-D3(BJ) single points of a neutral and its cation, with the neutral's Hartree–Fock orbitals and G0W0 levels, in PySCF (17 atoms): 178 s on 16 vCPUs (AMD EPYC)."]}